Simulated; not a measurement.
{"formula": "ZrNi8Au3", "space_group": "R3m", "property": "magnetocrystalline anisotropy and orbital moments", "method": {"name": "r²SCAN with spin–orbit coupling, in the projected form, by second variation, summed by tetrahedra, without the spins' canting", "program": "dft", "known_error": "On 20 ferromagnetic metals in our tests, given their measured structures and orders, it had the measured easy direction for 16 and the anisotropy constant within a factor of two for 10, but another order can reverse its sign. r²SCAN has no unique form for spins that can tilt. On 60 random magnets with small cells, in the DFT code but with smearing, older PAW data and coarser k-meshes, the spin–orbit part in its multicollinear form, which we trust less, differed from the projected form's by a median of 21%, and had the other sign for 6."}, "notes": ["The anisotropy field is 2K/M, the magnetic hardness is √(K/μ₀M²), and the bound on the energy product is for a coercivity as large as that field.", "With so heavy an element, second variation can be a third off a self-consistent result.", "The anisotropy is for 0 K, and includes the dipolar energy. We haven't tested the orbital moments against measurements.", "An element's sites are numbered as they come in the structure.", "The remaining notes are on the crystal's structure and ground state.", "r²SCAN can give a metal moments that are too large, or that the real one lacks, and can choose the wrong order."], "structure": {"cell": {"a": 4.789, "c": 23.363}, "sites": [["Zr", "3a", 0, 0, 0], ["Ni", "3a", 0, 0, 0.1871], ["Ni", "3a", 0, 0, 0.6876], ["Ni", "9b", 0.1667, 0.8333, 0.2705], ["Ni", "9b", 0.1663, 0.8337, 0.7706], ["Au", "3a", 0, 0, 0.3746], ["Au", "3a", 0, 0, 0.5005], ["Au", "3a", 0, 0, 0.875]], "relaxed_in": "r²SCAN", "starting_structure": "a calculated one from the Alexandria database"}, "values": {"anisotropy_constant_MJ_per_m3": 0.67, "anisotropy_energy_meV_per_magnetic_atom": 0.081, "easy_axis": "c", "direction_is_clear_of_the_k_point_error": true, "anisotropy_field_T": 7.4, "magnetic_hardness_parameter": 4.06, "bound_on_the_energy_product_kJ_per_m3": 10, "spin_magnetisation_T": 0.23, "orbital_moments_μB": {"spins along c": {"Zr": -0.007, "Ni1": 0.046, "Ni2": 0.035, "Ni3": 0.024, "Ni4": 0.032, "Au1": -0.002, "Au2": 0.014}, "spins along a": {"Zr": -0.006, "Ni1": 0.027, "Ni2": 0.038, "Ni3": 0.026, "Ni4": 0.033, "Au1": -0.002, "Au2": 0.013}}}, "ground_state": {"method": "r²SCAN", "program": "dft", "energy_above_hull_meV_per_atom": 95, "magnetic_order": "ferromagnetic"}, "notes_on_the_results": {"notes": ["Spin–orbit coupling is added to the collinear state by second variation. In r²SCAN the spin moments within atomic spheres are Zr −0.09, Ni1 0.44, Ni2 0.52, Ni3 0.36, Ni4 0.46 μB.", "The easy axis is c. Spins at right angles to it, along a, cost 0.081 meV per magnetic atom more, so K = 0.67 MJ/m³, to within about 0.08 from the k-points and how they are summed.", "In meV per magnetic atom, the energy along a less that along c is made of +0.073 from spin–orbit coupling in second variation with smearing, +0.008 from removing the smearing and +0.000 from the dipolar fields between the atoms (without a sample's shape). Half the change in each element's spin–orbit energy is Zr −0.002, Ni +0.036, Au +0.040. That splits what two elements cause together equally between them, and would add up to the first part if second order were exact.", "Orbital moments are means over a site's atoms, projected on orthogonalised (Löwdin) atomic orbitals, in second variation, and positive where parallel to the atom's spin.", "The dipolar part is summed over the spin density of the run without spin–orbit coupling. It leaves out each atom's field on itself, taking an atom to be all the points that lie nearest to it.", "In its projected form, r²SCAN sees the spin density only along the direction that is being tested, so a tilt of the spins away from that direction has no exchange field. Symmetry lets the spins cant when they lie along some of these directions. The projected form leaves out the energy of that canting, which can exceed the whole anisotropy, and reverse its sign.", "The finest k-mesh has 6,912 points. The directions' energies are summed on it by tetrahedra, which have no smearing but converge more slowly with the k-mesh. The density, the spin and orbital moments and the elements' shares have a Gaussian smearing of 0.1 eV. The PAW data and the cutoff, of 528 eV, are the defaults of the DFT code."]}, "run_times": {"this_property": ["r²SCAN single point (12 atoms, 256 k-points, spin-polarised): 29 s on 8 vCPUs (Intel Xeon).", "NumPy and SciPy, dipolar sum over the spin density: 5 s on 8 vCPUs (Intel Xeon).", "r²SCAN single point with force-theorem magnetic anisotropy, continued from the converged state, 2 runs (12 atoms, 256 k-points, spin-polarised): 5.1 min (2,048-point k-mesh for the non-self-consistent bands) and 11 min (6,912-point k-mesh for the non-self-consistent bands) on 8 vCPUs (Intel Xeon).", "Together these used 2.2 vCPU-hours."]}}